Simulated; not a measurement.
{"formula": "CoTa2O6", "space_group": "P4_2/mnm", "property": "relaxed structure and ground state", "method": {"name": "r²SCAN", "program": "dft", "spin_orbit_shift_from": {"band gap": "r²SCAN+SOC", "formation energy": "r²SCAN+SOC"}, "in_general": "The crystal is relaxed with density functional theory in a plane-wave PAW code, using r²SCAN, a meta-GGA functional, with spin. DFT starts from a learned potential's guess (PET-MAD or PET-OMat) where that lies near the starting structure, and from the starting structure too where the guess goes far. A few collinear magnetic orders are tried wherever a moment survives, and the relaxation keeps the starting symmetry unless such an order lowers it. All this is at 0 K, for perfectly ordered crystals, without zero-point energy, spin–orbit coupling, a Hubbard U or long-range dispersion forces."}, "structure": {"cell": {"a": 4.747, "c": 9.118}, "sites": [["Co", "2a", 0, 0, 0], ["Ta", "4e", 0, 0, 0.3306], ["O", "4f", 0.3102, 0.3102, 0], ["O", "8j", 0.2955, 0.2955, 0.3244]], "relaxed_in": "r²SCAN", "starting_structure": "a measured one from the Crystallography Open Database", "before_relaxation": {"space_group": "P4_2/mnm", "cell": {"a": 4.736, "c": 9.171}, "sites": [["Co", "2a", 0, 0, 0], ["Ta", "4e", 0, 0, 0.3304], ["O", "4f", 0.3109, 0.3109, 0], ["O", "8j", 0.2967, 0.2967, 0.3255]]}}, "values": {"volume_Å3_per_atom": 11.41, "density_g_per_cm3": 8.35, "formation_energy_eV_per_atom": -2.694, "cohesive_energy_eV_per_atom": 6.88, "band_gap_eV": 1.71, "least_direct_gap_eV": 1.71, "formation_energy_with_spin_orbit_eV_per_atom": -2.691, "band_gap_with_spin_orbit_eV": 1.69, "magnetic_order": "antiferromagnetic", "net_spin_moment_μB_per_formula_unit": 0.0, "largest_atomic_spin_moment_μB": 2.57}, "measured": ["Measured at an unlisted temperature: a = 4.736 Å and c = 9.171 Å (Reimers et al., Journal of Solid State Chemistry 83, 20, 1989; COD 1530640). The relaxed volume is 0.1% smaller. In the measured cell, the relaxed fractional coordinates put every atom within 0.02 Å of its measured place."], "notes_on_the_results": {"notes": ["Relaxed CoTa₂O₆: space group P4_2/mnm, 18 atoms in the primitive cell, 11.41 Å³ per atom, 8.35 g/cm³", "Neighbours: Co has 6 O (2 at 2.08 and 4 at 2.11 Å) [CoO₆ octahedron, angles 81 to 99°]. Ta has 6 O (2 at 1.97, 2 at 1.98 and 2 at 2.00 Å) [TaO₆ octahedron, angles 79 to 96°]. O1 has 2 Ta at 2.00 Å and 1 Co at 2.08 Å. O2 has 2 Ta at 1.97 and 1.98 Å and 1 Co at 2.11 Å. The shortest Co–Ta distance is 3.01 Å and Ta–Ta 3.09 Å.", "Formation energy: −2.694 eV per atom, from ferromagnetic fcc Co (space group Fm-3m, lower in r²SCAN than its usual form), bcc Ta (space group Im-3m) and O₂ molecules.", "Magnetism: antiferromagnetic, with no net moment. Spins are opposed in half of the Co–Co pairs at 4.75 Å and in half at 5.66 Å. The spins form (100) layers 2.4 Å apart, two up and two down. The moments within atomic spheres, whose radii are about 0.4 of each atom's shortest bond and so grow with it, are Co ±2.57, O2 ±0.04 μB.", "This is the lowest state found from six collinear starts. On the structure relaxed from parallel spins, rougher runs with fewer k-points give the states these energies in meV per Co, by the share of Co–Co pairs that are opposed: this order (half at 4.75 Å and half at 5.66 Å), −4.2; parallel, 0; all at 4.75 Å and half at 5.66 Å, +0.6; none at 4.75 Å and half at 5.66 Å, +0.9. With the full k-points, and relaxed only where that promised a gain, this state lies 4.2 meV per Co below parallel spins. This order promised next to none, so its structure is the one to which the parallel start relaxed. The list leaves out further states, from +1.8 up.", "Band gap (r²SCAN): 1.71 eV, direct. That is in the zone of the magnetic cell, which is twice as large as the crystal's primitive cell and folds its bands.", "Band gap in r²SCAN, with spin–orbit coupling: 1.69 eV, against 1.71 eV without it.", "Spin moments in μB with the coupling (and without it, on the same k-mesh), started from the ground state's own along c: Co 2.57 (2.57). Orbital moments aren't counted.", "In r²SCAN the coupling raises the formation energy by 0.003 eV per atom, to −2.691."]}, "run_times": {"this_calculation": ["r²SCAN single point, 9 runs: from 5 s (18 atoms, 36 k-points, light settings) to 29 s (36 atoms, 24 k-points, spin-polarised) on 4 vCPUs (AMD EPYC), summing to 2.0 min.", "r²SCAN single point, 4 runs (36 atoms, spin-polarised): from 7 s (3×3×3 k-mesh, light settings) to 52 s (96 k-points) on 16 vCPUs (AMD EPYC), summing to 89 s.", "r²SCAN relaxation (18 atoms, 75 k-points, spin-polarised, 5 steps): 7 s on 16 vCPUs (AMD EPYC).", "r²SCAN single point with band energies, 3 runs (36 atoms, 96 k-points, spin-polarised): from 46 s (bands at 18 k-points) to 91 s (bands at 55 k-points) on 16 vCPUs, summing to 3.6 min.", "r²SCAN+SOC single point with band energies (36 atoms, 24 k-points, bands at 15 k-points): 4.6 min on 16 vCPUs (AMD EPYC).", "Together these used 2.8 vCPU-hours."]}}